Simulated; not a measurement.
{"formula": "Zr2TiPd3", "space_group": "Cmmm", "property": "Bader charges", "method": {"name": "r²SCAN, with Bader's analysis of the density", "program": "our DFT code", "known_error": "In our tests on over 100 crystals, our DFT code's and VASP's mean charges of an element differed by 0.01 e in the median, and by about 0.3 e at most, in perchlorates, where our DFT code's match a calculation with all the electrons."}, "notes": ["Sites are numbered by element in the order of the structure's list, and are given only where an element's atoms differ by 0.05 e or more.", "A Bader charge is not an oxidation state: in a salt it's usually smaller, and in an alloy it also counts how the atoms share the space.", "Our own script averages the atoms' charges, and gives any maximum of the density on a bond between two like atoms of a non-metal or metalloid to those atoms.", "Electrons between the atoms, as in an electride, count as an atom's unless the density has a maximum there."], "caution": "The crystal's structure or ground state is in some doubt; see the notes after the results.", "structure": {"cell": {"a": 4.45, "b": 14.398, "c": 3.318}, "sites": [["Zr", "4i", 0, 0.3263, 0], ["Ti", "2a", 0, 0, 0], ["Pd", "2c", 0.5, 0, 0.5], ["Pd", "4j", 0, 0.138, 0.5]], "relaxed_in": "r²SCAN", "starting_structure": "a calculated one from the Alexandria database"}, "values": {"mean_charges_e": {"Zr": 1.42, "Ti": 1.49, "Pd": -1.44}, "charges_of_unlike_sites_e": {"Pd1": -1.24, "Pd2": -1.54}, "mean_basin_volumes_Å3": {"Zr": 15.3, "Ti": 9.9, "Pd": 21.9}}, "ground_state": {"method": "r²SCAN", "program": "our DFT code", "energy_above_hull_meV_per_atom": 92, "magnetic_order": "ferromagnetic", "kind_of_order_is_decided_in_this_method": false}, "notes_on_the_results": {"notes": ["The remaining notes are on the crystal's structure and ground state.", "The magnetic order is undecided, since the lowest states are too close to rank with confidence. DFT often gives a metal weak moments that the real one lacks, so this one's may not be real."]}, "run_times": {"this_property": ["Our DFT code, r²SCAN single point with Bader charges (6 atoms, 960 k-points, spin-polarised): 71 s on 16 vCPUs (Intel Xeon)."]}}